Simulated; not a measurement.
{"material": "amorphous Al₆₁Si₃₀Hf₉ oxynitride with 49% N", "family": "amorphous high-κ oxides", "design": {"base": "Al", "second": "Si", "second_percent": 30, "third": "Hf", "third_percent": 9, "fourth": null, "fourth_percent": 0, "nitrogen": 49}, "nominal_atomic_percent": {"Al": 25.83, "Hf": 3.81, "N": 28.25, "O": 29.4, "Si": 12.7}, "method": "One cell of this glass, which learned potentials quenched from the melt and DFT then relaxed. One cell's values scatter about the glass's. Springs kept the hot anions from pairing. So fast a quench leaves more disorder than a real glass has, and the composition may really crystallise or unmix. VASP then calculated the cells in r²SCAN+rVV10 at one k-point, without spin. A cell counts as relaxed if no force is over 0.15 eV/Å. A learned potential proposes how the ions follow a strain or a field, and directions in which it slides are pinned. That can leave one cell's modulus a fifth too high. The moduli are Voigt's averages, an upper bound. Neighbours are counted within 1.32 times the cation's usual distance to its three nearest anions, and their means are over the cations. The mean bond length averages each kind of bond's median. The formation energy is from the elements' crystals and molecules, whose runs had their own cutoff and k-meshes, with no correction. The electrons' responses are plain r²SCAN's. The spectrum is of independent electrons on a finer mesh, with the empty bands raised by HSE06's shift. Tauc's line is fitted where α is 30,000 to 200,000 per cm, and no gap is given where it ends well below the cells' lowest transitions. The index is at 633 nm, from ε∞ in a finite field, with that spectrum's dispersion.", "check_against_measurements": {"summary": "Against measurements on dense films and bulk glasses of oxides and oxynitrides, this method's mean error, and its root-mean-square error in a change, were: density 1% low and 5% (45 cases); Young's modulus 18% low and 21% (29 cases); index 1% high and 3% (34 cases); dielectric constant κ 3% low and 37% (76 cases); Tauc gap 13% low and 23% (31 cases, and 1 with no value). Over amorphous materials of all sorts, they were 1% high and 2% for 50 bond lengths, and 1% high and 13% for 53 coordination numbers. No formation energy or thermal conductivity was compared.", "properties": {"density": {"bar": "met", "least_change_taken_as_resolved": "12%"}, "Young's modulus": {"bar": "missed, with an error in a change of 21% (23% among films), against a bar of 11% and 64% for predicting no change", "least_change_taken_as_resolved": "26%"}, "refractive index": {"bar": "missed, with an error in a change of 4.1% among films, against a bar of 3.5% and 19% for predicting no change", "least_change_taken_as_resolved": "7%"}, "dielectric constant κ": {"bar": "missed, with an error in a change of 37% (45% among films), against a bar of 15% and 90% for predicting no change", "least_change_taken_as_resolved": "57%"}, "Tauc gap": {"bar": "missed, with an error in a change of 23%, against a bar of 9% and 39% for predicting no change", "least_change_taken_as_resolved": "26%"}, "mean bond length": {"bar": "missed, with an error in a change of 2.7% among films, against a bar of 2% and 22% for predicting no change", "least_change_taken_as_resolved": "4%"}, "mean coordination number": {"bar": "missed, with an error in a change of 13% (15% among films), against a bar of 10% and 69% for predicting no change", "least_change_taken_as_resolved": "17%"}}}, "atoms_in_the_cell": {"Al": 25, "Hf": 4, "N": 27, "O": 29, "Si": 12}, "density_g_per_cm3": 3.929, "youngs_modulus_gpa": 175.052, "mean_coordination": 4.39, "mean_bond_length_angstrom": 1.85, "formation_energy_ev_per_atom": -2.219, "static_dielectric_constant": 10.234, "refractive_index": 1.936, "tauc_gap_ev": 3.662, "bulk_modulus_gpa": 124.25, "shear_modulus_gpa": 69.18, "electronic_dielectric_constant": 3.642, "hse06_gap_between_levels_at_gamma_ev": 4.131, "failures": [], "structure_from_the_learned_potential": {"cubic_cell_side_angstrom": 10.285, "positions_angstrom": {"Al": [[6.442, 2.524, 9.646], [0.57, 10.196, 1.745], [4.641, 0.183, 4.254], [9.179, 2.338, 2.992], [1.273, 2.07, 4.38], [8.671, 7.15, 1.262], [6.76, 7.597, 7.885], [2.735, 0.273, 9.697], [5.986, 2.422, 4.09], [9.504, 9.297, 9.073], [6.018, 8.177, 5.025], [7.769, 0.072, 3.821], [8.308, 9.64, 6.742], [4.317, 7.173, 10.033], [6.847, 5.555, 9.837], [9.299, 3.812, 0.451], [6.146, 7.474, 2.152], [3.744, 4.296, 0.251], [5.733, 9.943, 9.34], [0.942, 3.291, 8.85], [0.603, 7.209, 2.934], [1.159, 8.616, 7.399], [0.403, 9.508, 4.843], [6.716, 4.073, 1.751], [4.5, 1.525, 1.287]], "Hf": [[9.411, 6.078, 8.092], [8.2, 5.411, 4.129], [8.789, 2.47, 6.135], [2.994, 7.195, 4.927]], "N": [[9.126, 6.149, 5.849], [3.778, 5.601, 3.883], [1.013, 5.584, 7.218], [1.282, 0.699, 5.562], [7.013, 0.76, 10.15], [10.108, 10.015, 7.51], [5.202, 8.199, 8.658], [0.283, 7.825, 8.865], [7.08, 5.776, 7.973], [6.241, 4.118, 3.549], [0.743, 1.604, 2.615], [4.342, 8.701, 5.64], [4.55, 7.913, 1.396], [6.348, 6.714, 3.988], [5.132, 1.563, 5.427], [1.184, 5.755, 4.128], [7.513, 8.587, 1.481], [3.376, 6.711, 7.046], [0.042, 2.588, 7.385], [2.416, 4.099, 1.775], [6.174, 2.993, 7.827], [1.956, 9.221, 0.687], [8.602, 3.879, 2.203], [1.071, 7.949, 5.662], [2.572, 6.692, 9.683], [5.213, 3.115, 0.675], [0.375, 2.627, 0.198]], "O": [[9.556, 9.956, 0.406], [2.752, 9.198, 8.035], [10.013, 4.663, 9.302], [2.349, 7.685, 2.915], [2.631, 4.224, 8.922], [6.79, 5.908, 1.406], [4.393, 0.153, 0.086], [1.932, 1.295, 8.465], [9.103, 6.737, 2.962], [2.749, 1.655, 0.782], [7.549, 3.875, 10.135], [7.674, 4.055, 5.928], [9.937, 2.91, 4.555], [5.364, 5.007, 5.952], [7.933, 8.854, 8.453], [8.908, 9.765, 5.023], [8.433, 0.702, 2.301], [6.242, 9.542, 3.948], [7.11, 8.335, 6.329], [5.182, 0.477, 7.914], [7.501, 0.945, 6.793], [4.988, 5.537, 9.91], [0.278, 9.085, 3.105], [0.29, 7.142, 1.134], [8.371, 6.552, 9.926], [5.234, 1.391, 2.867], [3.44, 9.948, 3.03], [2.47, 3.28, 4.354], [7.712, 1.82, 4.244]], "Si": [[5.338, 5.308, 4.32], [2.446, 4.627, 3.462], [6.469, 4.483, 7.018], [7.927, 10.145, 0.956], [3.207, 8.735, 1.977], [0.514, 6.196, 5.678], [1.532, 2.618, 1.401], [3.998, 8.293, 7.345], [0.863, 1.102, 7.191], [2.434, 5.788, 8.16], [1.321, 7.665, 10.227], [5.844, 1.53, 6.923]]}}, "structure_relaxed_by_dft": {"cubic_cell_side_angstrom": 10.277, "positions_angstrom": {"Al": [[6.438, 2.513, 9.636], [0.573, 10.189, 1.746], [4.634, 0.186, 4.258], [9.173, 2.335, 2.982], [1.268, 2.086, 4.38], [8.668, 7.135, 1.263], [6.768, 7.586, 7.892], [2.736, 0.278, 9.685], [5.986, 2.416, 4.09], [9.505, 9.297, 9.07], [6.018, 8.172, 5.019], [7.761, 0.068, 3.819], [8.299, 9.625, 6.746], [4.314, 7.158, 10.03], [6.844, 5.547, 9.831], [9.287, 3.81, 0.444], [6.145, 7.463, 2.157], [3.743, 4.283, 0.248], [5.727, 9.935, 9.341], [0.942, 3.267, 8.837], [0.602, 7.212, 2.937], [1.162, 8.599, 7.399], [0.404, 9.509, 4.833], [6.712, 4.061, 1.74], [4.486, 1.524, 1.294]], "Hf": [[9.401, 6.076, 8.093], [8.196, 5.377, 4.11], [8.772, 2.449, 6.117], [2.992, 7.19, 4.935]], "N": [[9.107, 6.123, 5.838], [3.776, 5.603, 3.873], [1.013, 5.608, 7.211], [1.283, 0.706, 5.548], [7.023, 0.756, 10.13], [10.103, 10.008, 7.503], [5.202, 8.194, 8.664], [0.291, 7.823, 8.864], [7.076, 5.764, 7.965], [6.247, 4.115, 3.543], [0.741, 1.605, 2.617], [4.334, 8.707, 5.635], [4.546, 7.898, 1.4], [6.34, 6.711, 3.98], [5.12, 1.563, 5.425], [1.191, 5.762, 4.127], [7.51, 8.578, 1.484], [3.386, 6.72, 7.049], [0.038, 2.588, 7.364], [2.417, 4.1, 1.765], [6.164, 2.991, 7.821], [1.957, 9.21, 0.684], [8.597, 3.88, 2.197], [1.062, 7.949, 5.655], [2.573, 6.679, 9.681], [5.211, 3.107, 0.674], [0.366, 2.618, 0.198]], "O": [[9.559, 9.942, 0.418], [2.751, 9.203, 8.033], [10.0, 4.648, 9.284], [2.35, 7.693, 2.917], [2.624, 4.217, 8.91], [6.79, 5.901, 1.406], [4.39, 0.157, 0.092], [1.921, 1.304, 8.467], [9.096, 6.722, 2.963], [2.741, 1.653, 0.782], [7.538, 3.87, 10.128], [7.668, 4.041, 5.918], [9.924, 2.923, 4.545], [5.362, 5.001, 5.94], [7.939, 8.839, 8.451], [8.902, 9.77, 5.028], [8.419, 0.71, 2.299], [6.232, 9.538, 3.944], [7.094, 8.329, 6.332], [5.167, 0.477, 7.919], [7.479, 0.934, 6.79], [4.986, 5.526, 9.9], [0.268, 9.078, 3.102], [0.295, 7.124, 1.137], [8.362, 6.554, 9.912], [5.237, 1.392, 2.863], [3.44, 9.952, 3.022], [2.465, 3.293, 4.35], [7.711, 1.816, 4.242]], "Si": [[5.336, 5.304, 4.309], [2.444, 4.634, 3.446], [6.467, 4.476, 7.009], [7.924, 10.133, 0.957], [3.206, 8.733, 1.973], [0.495, 6.202, 5.666], [1.524, 2.618, 1.397], [4.004, 8.303, 7.348], [0.866, 1.103, 7.177], [2.438, 5.781, 8.152], [1.321, 7.654, 10.222], [5.83, 1.527, 6.922]]}}, "run_times": ["melt and quench on the learned potential PET-MAD-S 1.6 (with VASP's single points, to correct its pressure), 6 runs (97 to 99 atoms): 5,955 to 6,161 s each on 4 vCPUs (AMD EPYC).", "r²SCAN+rVV10 relaxation in VASP, 6 runs (97 to 99 atoms): 263 to 460 s each on 16 vCPUs (AMD EPYC, Intel Xeon).", "r²SCAN response to a field in VASP, 4 runs (97 to 99 atoms): 844 to 2,278 s each on 16 vCPUs (AMD EPYC).", "r²SCAN+rVV10 force constants in VASP, 4 runs (97 to 99 atoms): 373 to 761 s each on 16 vCPUs (AMD EPYC).", "r²SCAN+rVV10 elastic constants in VASP, 6 runs (97 to 99 atoms): 582 to 1,842 s each on 16 vCPUs (AMD EPYC).", "HSE06 levels in VASP, 4 runs (97 to 99 atoms): 82 to 234 s each on 16 vCPUs (AMD EPYC, Intel Xeon).", "r²SCAN optical spectrum in VASP, 4 runs (97 to 99 atoms): 446 to 753 s each on 16 vCPUs (AMD EPYC)."]}